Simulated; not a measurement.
{"formula": "V6AuSi", "space_group": "Pm-3", "property": "magnetic moments under pressure", "method": {"name": "r²SCAN, from cells of slightly less and more volume with the shape and atoms relaxed, at 0 K", "program": "dft", "known_error": "In our tests of r²SCAN on three strongly magnetic metals, the net moment's fall with pressure was within 12% of the measured one in two of them, but three times too small in YFe₂, and in 29 crystals whose d ln m/d ln V was 1 or more, another meta-GGA found no magnetic order in half, and typically differed by a factor of two in the rest."}, "notes": ["The values leave out spin–orbit coupling."], "caution": "The crystal's structure or ground state is in some doubt; see the notes after the results.", "structure": {"cell": {"a": 4.768}, "sites": [["V", "6f", 0.2572, 0, 0.5], ["Au", "1a", 0, 0, 0], ["Si", "1b", 0.5, 0.5, 0.5]], "relaxed_in": "r²SCAN", "starting_structure": "a calculated one from the Open Quantum Materials Database"}, "values": {"log_moment_slope_with_log_volume": 1.36, "hydrostatic_bulk_modulus_GPa": 204}, "ground_state": {"method": "r²SCAN", "program": "dft", "energy_above_hull_meV_per_atom": 32, "magnetic_order": "ferromagnetic", "kind_of_order_is_decided_in_this_method": false}, "notes_on_the_results": {"notes": ["With 2% less and more volume (steps of 0.02 in ln V), and the shape and atoms relaxed, in the same magnetic order, the pressure changes by +4.26 and −3.91 GPa, which is a bulk modulus of 204 GPa.", "The integral of the spin density's size, which is 0.41 μB per atom, changes by −2.75% when squeezed and by +2.71% when stretched, so d ln m/d ln V is 1.36. The net moment changes by −0.085 and +0.082 μB per formula unit.", "The remaining notes are on the crystal's structure and ground state.", "The magnetic order is undecided, since the lowest states are too close to rank with confidence. DFT often gives a metal weak moments that the real one lacks, so this one's may not be real."]}, "run_times": {"this_property": ["r²SCAN relaxation in a fixed cell, 3 runs (8 atoms, 864 k-points, spin-polarised, 3 steps): 12 to 14 s each on 16 vCPUs (AMD EPYC), summing to 38 s."]}}